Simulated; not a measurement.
{"formula": "CsSmSiS4", "space_group": "P2_12_12_1", "property": "point defect", "of": {"defect": "P on Si's site"}, "method": {"name": "HSE06 supercell at one k-point, with the atoms held where r²SCAN+rVV10 left them after a search in PBEsol, and corrected for its size", "program": "VASP 6.6.1, with our DFT code for the band gap and the permittivities, and pydefect 0.10.1 for the correction"}, "notes": ["Charges from +1 to −1 were calculated, in a supercell of 112 atoms whose images lie 13.4 Å apart. There, at one mean-value k-point, away from Γ, VASP relaxed eleven defect structures with PBEsol, and then, with r²SCAN+rVV10, the best at each charge that the defect held. A relaxation stops, often at its first step in the second functional, once it is predicted to gain under 4 meV more in the first or 8 meV in the second, and that gain is counted. One that runs out of steps may have up to 50 meV left. The size correction (after Kumagai and Oba) uses a static permittivity of 6.3 to 11.0 by axis.", "Only the nearest neighbours are listed, so longer bonds may be left out.", "The remaining notes are on the crystal's structure and ground state.", "Sm is calculated as trivalent, with its 4f electrons held in the core, so their moment and levels are left out. Its PAW file is pslibrary's, regenerated with an added f projector that was set by agreement with VASP.", "Sm's empty 4f level may really lie below the conduction band, and narrow the gap.", "The gap in r²SCAN+rVV10 is usually too narrow, unless a real 4f level lies inside it."], "caution": "Some of these results are doubtful; see the notes after them.", "structure": {"cell": {"a": 6.378, "b": 6.708, "c": 17.629}, "sites": [["Cs", "4a", -0.0032, 0.0098, 0.0325], ["Sm", "4a", 0.2069, 0.5164, 0.728], ["Si", "4a", 0.2109, 0.0182, 0.3353], ["S", "4a", 0.0517, 0.5147, 0.0933], ["S", "4a", 0.0698, 0.7489, 0.8564], ["S", "4a", 0.1061, 0.246, 0.8482], ["S", "4a", 0.1181, 0.0651, 0.221]], "relaxed_in": "r²SCAN+rVV10", "starting_structure": "a measured one from the Crystallography Open Database"}, "values": {"host_band_gap_eV": 3.82, "stable_charges": [1, -1], "transition_levels": [{"charges": "+1/-1", "above_valence_band_eV": 2.78, "below_conduction_band_eV": 1.04}]}, "ground_state": {"method": "r²SCAN+rVV10", "program": "our DFT code", "energy_above_hull_meV_per_atom": 0, "magnetic_order_without_4f_moments": "none"}, "notes_on_the_results": {"notes": ["VASP then ran HSE06 on three of the defect's structures and on the perfect cell, with the atoms held. Those are the states that were stable in r²SCAN or might become so, and the hybrid hasn't tested any other charge. The valence-band top is the perfect cell's highest level, moved by r²SCAN's step from its k-point to the true top, and the gap of 3.8 eV is HSE06's by our DFT code. The 4f electrons of Sm are held in the core, so any band edge, level or trapping that they would bring is left out.", "As the Fermi level rises through the gap, the defect's charge goes from +1 to −1. (+1/−1) lies 2.78 eV above the valence-band top and 1.04 eV below the conduction-band bottom. It takes more than one electron at once (negative U), and there the charge 0 lies 0.34 eV higher.", "Counting from the valence-band top, the study from r²SCAN+rVV10's energies, in the same gap, has (+1/−1) at 2.74 eV.", "At a charge of +1, it has 4 S at 2.02 to 2.06 Å, where Si had 4 S at 2.10 to 2.13 Å. At a charge of −1, it has 3 S at 2.15 Å, where Si had 4 S at 2.10 to 2.13 Å (of which 1 S is now 2.82 Å away), and lies 0.5 Å off the site.", "HSE06 often makes so wide a gap too narrow, by a few tenths of an eV or, in the widest, by over 2 eV, so levels may lie further from one edge or both than is given, and one just inside the true gap may be missed."], "on_the_method": {"known_error": "Twenty donors' levels were 0.13 eV from measured ones on average, but the eight deeper than 0.1 eV were 0.3 off and the worst 1.2."}}, "run_times": {"this_property": ["Our DFT code, r²SCAN single point, 2 runs (28 atoms): 24 s (12 k-points) and 89 s (60 k-points) on 4 vCPUs (Intel Xeon).", "Our DFT code, r²SCAN single point with band energies, 3 runs (28 atoms): from 26 s (12 k-points, bands at 13 k-points) to 70 s (36 k-points, bands at 4 k-points) on 4 vCPUs, summing to 2.3 min.", "Our DFT code, HSE06 single point with band energies (28 atoms, 8 k-points, bands at 2 k-points): 3.4 min on 32 vCPUs (Intel Xeon).", "Our DFT code, r²SCAN DFPT Γ-point phonons, permittivity and Born charges with their ground state (28 atoms, 12 k-points, 72-point k-mesh for the field's response in a reduced basis): 9.1 min on 16 vCPUs (AMD EPYC).", "pydefect, finite-size charge corrections, 12 runs: 2 to 3 s each on 4 vCPUs, summing to 29 s.", "Its runs, timed or not, include those on the perfect crystal, and the semilocal search for the defect's structures."]}}